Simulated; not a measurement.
{"formula": "C38H38O4", "space_group": "P-1", "property": "electric field gradients and quadrupole couplings", "method": {"name": "r²SCAN+rVV10", "program": "dft", "known_error": "In our tests on 74 crystals, 83 quadrupole couplings of various elements lay typically 10% from the measured ones, and within 25% four times in five, though small ones can be far off."}, "notes": ["The gradients are for atoms at rest. Vzz is the tensor's principal value of largest size. A coupling is the size of eQVzz/h, for the isotope's tabulated quadrupole moment Q (Stone, IAEA, INDC(NDS)-0833, 2021). A site's number counts its element's sites in the structure's order.", "Our tests had no ²H. Where water or a CH₃, NH₃ or NH₄ group turns, a measured coupling is an average, and can be far smaller.", "The remaining notes are on the crystal's structure and ground state.", "In a crystal of molecules, the gap in r²SCAN+rVV10 was typically 35 to 45% narrower than by G₀W₀ in our tests."], "caution": "Some of these results are doubtful; see the notes after them.", "values": {"sites": {"C1": {"Vzz_1e21_V_per_m2": 2.96, "asymmetry": 0.06}, "C2": {"Vzz_1e21_V_per_m2": 2.86, "asymmetry": 0.07}, "C3": {"Vzz_1e21_V_per_m2": 3.16, "asymmetry": 0.08}, "C4": {"Vzz_1e21_V_per_m2": 2.7, "asymmetry": 0.16}, "C5": {"Vzz_1e21_V_per_m2": 2.57, "asymmetry": 0.56}, "C6": {"Vzz_1e21_V_per_m2": 2.46, "asymmetry": 0.58}, "C7": {"Vzz_1e21_V_per_m2": 2.92, "asymmetry": 0.13}, "C8": {"Vzz_1e21_V_per_m2": 2.94, "asymmetry": 0.1}, "C9": {"Vzz_1e21_V_per_m2": 2.69, "asymmetry": 0.39}, "C10": {"Vzz_1e21_V_per_m2": 2.57, "asymmetry": 0.17}, "C11": {"Vzz_1e21_V_per_m2": 2.97, "asymmetry": 0.1}, "C12": {"Vzz_1e21_V_per_m2": 0.34, "asymmetry": 0.8}, "C13": {"Vzz_1e21_V_per_m2": 3.95, "asymmetry": 0.08}, "C14": {"Vzz_1e21_V_per_m2": 2.5, "asymmetry": 0.57}, "C15": {"Vzz_1e21_V_per_m2": 2.92, "asymmetry": 0.04}, "C16": {"Vzz_1e21_V_per_m2": 2.56, "asymmetry": 0.19}, "C17": {"Vzz_1e21_V_per_m2": 2.67, "asymmetry": 0.4}, "C18": {"Vzz_1e21_V_per_m2": 2.84, "asymmetry": 0.12}, "C19": {"Vzz_1e21_V_per_m2": 0.6, "asymmetry": 0.29}, "H1": {"Vzz_1e21_V_per_m2": 2.94, "asymmetry": 0.05, "isotope": "2H", "quadrupole_coupling_size_MHz": 0.203, "highest_NQR_line_MHz": 0.155}, "H2": {"Vzz_1e21_V_per_m2": 2.91, "asymmetry": 0.07, "isotope": "2H", "quadrupole_coupling_size_MHz": 0.201, "highest_NQR_line_MHz": 0.154}, "H3": {"Vzz_1e21_V_per_m2": 2.76, "asymmetry": 0.06, "isotope": "2H", "quadrupole_coupling_size_MHz": 0.191, "highest_NQR_line_MHz": 0.146}, "H4": {"Vzz_1e21_V_per_m2": 3.39, "asymmetry": 0.15, "isotope": "2H", "quadrupole_coupling_size_MHz": 0.235, "highest_NQR_line_MHz": 0.185}, "H5": {"Vzz_1e21_V_per_m2": 2.88, "asymmetry": 0.07, "isotope": "2H", "quadrupole_coupling_size_MHz": 0.199, "highest_NQR_line_MHz": 0.152}, "H6": {"Vzz_1e21_V_per_m2": 2.83, "asymmetry": 0.06, "isotope": "2H", "quadrupole_coupling_size_MHz": 0.195, "highest_NQR_line_MHz": 0.15}, "H7": {"Vzz_1e21_V_per_m2": 3.03, "asymmetry": 0.17, "isotope": "2H", "quadrupole_coupling_size_MHz": 0.209, "highest_NQR_line_MHz": 0.166}, "H8": {"Vzz_1e21_V_per_m2": 2.91, "asymmetry": 0.06, "isotope": "2H", "quadrupole_coupling_size_MHz": 0.201, "highest_NQR_line_MHz": 0.154}, "H9": {"Vzz_1e21_V_per_m2": 2.84, "asymmetry": 0.04, "isotope": "2H", "quadrupole_coupling_size_MHz": 0.197, "highest_NQR_line_MHz": 0.149}, "H10": {"Vzz_1e21_V_per_m2": 2.87, "asymmetry": 0.06, "isotope": "2H", "quadrupole_coupling_size_MHz": 0.199, "highest_NQR_line_MHz": 0.152}, "H11": {"Vzz_1e21_V_per_m2": 2.77, "asymmetry": 0.02, "isotope": "2H", "quadrupole_coupling_size_MHz": 0.192, "highest_NQR_line_MHz": 0.145}, "H12": {"Vzz_1e21_V_per_m2": 2.92, "asymmetry": 0.07, "isotope": "2H", "quadrupole_coupling_size_MHz": 0.201, "highest_NQR_line_MHz": 0.155}, "H13": {"Vzz_1e21_V_per_m2": 2.6, "asymmetry": 0.05, "isotope": "2H", "quadrupole_coupling_size_MHz": 0.18, "highest_NQR_line_MHz": 0.137}, "H14": {"Vzz_1e21_V_per_m2": 2.79, "asymmetry": 0.02, "isotope": "2H", "quadrupole_coupling_size_MHz": 0.193, "highest_NQR_line_MHz": 0.146}, "H15": {"Vzz_1e21_V_per_m2": 2.89, "asymmetry": 0.07, "isotope": "2H", "quadrupole_coupling_size_MHz": 0.2, "highest_NQR_line_MHz": 0.153}, "H16": {"Vzz_1e21_V_per_m2": 2.82, "asymmetry": 0.03, "isotope": "2H", "quadrupole_coupling_size_MHz": 0.195, "highest_NQR_line_MHz": 0.148}, "H17": {"Vzz_1e21_V_per_m2": 2.88, "asymmetry": 0.06, "isotope": "2H", "quadrupole_coupling_size_MHz": 0.199, "highest_NQR_line_MHz": 0.152}, "H18": {"Vzz_1e21_V_per_m2": 2.8, "asymmetry": 0.02, "isotope": "2H", "quadrupole_coupling_size_MHz": 0.194, "highest_NQR_line_MHz": 0.146}, "H19": {"Vzz_1e21_V_per_m2": 2.76, "asymmetry": 0.03, "isotope": "2H", "quadrupole_coupling_size_MHz": 0.191, "highest_NQR_line_MHz": 0.144}, "O1": {"Vzz_1e21_V_per_m2": 15.7, "asymmetry": 0.99, "isotope": "17O", "quadrupole_coupling_size_MHz": 9.72, "highest_NQR_line_MHz": 2.57}, "O2": {"Vzz_1e21_V_per_m2": -16.0, "asymmetry": 0.89, "Vzz_axis": "at 87° to the line to its nearest atom, an H", "isotope": "17O", "quadrupole_coupling_size_MHz": 9.89, "highest_NQR_line_MHz": 2.66}}}, "structure": {"cell": {"a": 8.192, "b": 9.054, "c": 10.118, "alpha": 96.92, "beta": 96.01, "gamma": 106.04}, "sites": [["C", "2i", -0.0019, 0.4384, 0.1644], ["C", "2i", -0.0004, 0.8947, 0.3886], ["C", "2i", 0.0067, 0.7127, 0.8163], ["C", "2i", 0.0773, 0.1569, 0.5028], ["C", "2i", 0.0776, 0.0527, 0.3898], ["C", "2i", 0.141, 0.2624, 0.2432], ["C", "2i", 0.1466, 0.562, 0.2076], ["C", "2i", 0.1692, 0.1097, 0.2741], ["C", "2i", 0.2925, 0.3856, 0.2839], ["C", "2i", 0.2951, 0.5368, 0.2688], ["C", "2i", 0.2908, 0.7001, 0.5983], ["C", "2i", 0.3076, 0.3439, 0.9151], ["C", "2i", 0.3576, 0.1944, 0.8953], ["C", "2i", 0.3626, 0.1599, 0.3193], ["C", "2i", 0.3581, 0.8613, 0.6127], ["C", "2i", 0.3959, 0.6071, 0.6268], ["C", "2i", 0.43, 0.3219, 0.3308], ["C", "2i", 0.4666, 0.0674, 0.3467], ["C", "2i", 0.4711, 0.7925, 0.0244], ["H", "2i", 0.0012, 0.8116, 0.3031], ["H", "2i", 0.1154, 0.5408, 0.8849], ["H", "2i", 0.1237, 0.8078, 0.8483], ["H", "2i", 0.1164, 0.0641, 0.8912], ["H", "2i", 0.1359, 0.2806, 0.5053], ["H", "2i", 0.1479, 0.6786, 0.1911], ["H", "2i", 0.1744, 0.0243, 0.0872], ["H", "2i", 0.1545, 0.6469, 0.5656], ["H", "2i", 0.1795, 0.3264, 0.8612], ["H", "2i", 0.2735, 0.9314, 0.5914], ["H", "2i", 0.306, 0.3814, 0.0215], ["H", "2i", 0.3427, 0.4819, 0.6174], ["H", "2i", 0.3621, 0.1616, 0.7877], ["H", "2i", 0.3975, 0.4369, 0.877], ["H", "2i", 0.4108, 0.6332, 0.3022], ["H", "2i", 0.3726, 0.6938, 0.0469], ["H", "2i", 0.4131, 0.9421, 0.3369], ["H", "2i", 0.4322, 0.8973, 0.0482], ["H", "2i", 0.4781, 0.7738, 0.9166], ["O", "2i", 0.1153, 0.9871, 0.1625], ["O", "2i", 0.2307, 0.0701, 0.9357]], "relaxed_in": "r²SCAN+rVV10", "starting_structure": "a measured one from the Crystallography Open Database"}, "ground_state": {"method": "r²SCAN+rVV10", "program": "dft", "energy_above_hull_meV_per_atom": 144, "magnetic_order": "none"}, "notes_on_the_results": {"notes": ["By Löwdin's projections, O1's p orbital along the axis of Vzz holds 1.33 electrons, and the two across it 1.78 each on average; O2's p orbital along the axis of Vzz holds 1.91 electrons, and the two across it 1.50 each on average. These counts move charge from anions to cations, so they compare only between sites with like neighbours, and to about 0.03 electron. In our tests such counts followed large changes of a gradient, but not always those of about 10%.", "Where the asymmetry is near 1, Vzz's sign and axis say little.", "The remaining notes are on the crystal's structure and ground state.", "Its volume ends 6% smaller than in the measured structure from which it began. The calculation leaves out thermal and zero-point expansion."]}, "run_times": {"this_property": ["r²SCAN+rVV10 single point with electric field gradients (80 atoms, 60 k-points): 32 s on 16 vCPUs (AMD EPYC).", "r²SCAN+rVV10 single point (80 atoms, 60 k-points): 53 s on 16 vCPUs (AMD EPYC).", "Together these used 23 vCPU-minutes."]}}